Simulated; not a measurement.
{"formula": "Ag2Zr(PO4)2", "space_group": "P-3", "property": "Bader charges", "method": {"name": "r²SCAN, with Bader's analysis of the density", "program": "our DFT code", "known_error": "In our tests on over 100 crystals, our DFT code's and VASP's mean charges of an element differed by 0.01 e in the median, and by about 0.3 e at most, in perchlorates, where our DFT code's match a calculation with all the electrons."}, "notes": ["A Bader charge is not an oxidation state: in a salt it's usually smaller, and in an alloy it also counts how the atoms share the space.", "Our own script averages the atoms' charges, and gives any maximum of the density on a bond between two like atoms of a non-metal or metalloid to those atoms.", "The remaining notes are on the crystal's structure and ground state.", "r²SCAN puts Cu's and Ag's filled d levels too high, so such a compound's gap is typically 0.8 to 1.5 eV too narrow, and can close."], "structure": {"cell": {"a": 5.044, "c": 8.418}, "sites": [["Ag", "2d", "1/3", "2/3", 0.3471], ["Zr", "1a", 0, 0, 0], ["P", "2d", "1/3", "2/3", 0.7886], ["O", "2d", "1/3", "2/3", 0.6105], ["O", "6g", 0.0654, 0.3631, 0.8544]], "relaxed_in": "r²SCAN", "starting_structure": "a calculated one, made by putting other elements into a structure from the Materials Project or the Crystallography Open Database and relaxing it with the learned potential PET-OMat"}, "values": {"mean_charges_e": {"Ag": 0.76, "Zr": 2.8, "P": 3.88, "O": -1.51}, "mean_basin_volumes_Å3": {"Ag": 21.4, "Zr": 10.0, "P": 2.7, "O": 15.0}}, "ground_state": {"method": "r²SCAN", "program": "our DFT code", "energy_above_hull_meV_per_atom": 51, "magnetic_order": "none"}, "notes_on_the_results": {"notes": ["The basins leave out 4% of the cell, where the density is under 0.001 electrons per bohr³."]}, "run_times": {"this_property": ["Our DFT code, r²SCAN single point with Bader charges (13 atoms, 243 k-points): 18 s on 4 vCPUs (AMD EPYC)."]}}